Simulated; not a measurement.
{"fragment": "Zn(C2H5)F", "formula": "ZnC2H5F", "face": "Pt(111)", "about": "Part of a network of reactions for the thermal atomic layer deposition of Pt on itself. The slab was cut from the crystal at rev-vdW-DF2's lattice (a = 3.954 Å), and is 6.8 Å thick, with its lowest 50% of atoms held. In rev-vdW-DF2's tests of this slab with Cl, CO and an adatom, a finer k-mesh than the energies' moved an energy of adsorption by up to 0.02 eV (1.5%), a wider cell (where the site was the same) by 0.03 eV (1.7%), and more held layers by 0.04 eV (2.7%), where the percentages are of those energies' mean size.", "method": "Plane-wave PAW DFT. rev-vdW-DF2 made the structures and vibrations, from starts that learned potentials proposed, and r²SCAN+rVV10, optB88-vdW and RPBE are single points on those structures. optB88-vdW is close kin to rev-vdW-DF2, so their agreement shows little, and RPBE has no dispersion, so it binds large fragments too weakly. A star marks what is adsorbed. Each fragment is alone in its cell on a clean face, where a film that grows is crowded and rough. Energies are electronic, with no zero-point energy unless they say so. The slab is Pt76, with its lowest 38 atoms held, in a cell of 1.29 nm² by 25 Å, with a dipole correction. Its k-mesh is 2×2 shifted for structures and 3×3 shifted for energies, which are extrapolated from a Gaussian smearing of 0.2 eV. Each energy had a search for lower electronic states. rev-vdW-DF2's also tested for a magnet, and the other methods have spin only where it found one. Free molecules and solids were relaxed in rev-vdW-DF2 too, in cells and meshes of their own, and each method has one cutoff for them and the slab. Atoms count as bonded within 1.22 times the sum of their covalent radii plus 0.1 Å, and hollows of different stacking aren't told apart. Wavenumbers are with the slab held still, so by the reduced mass the stretch of a bond to one of its atoms is too low, by up to about half where that atom is much the lighter.", "search": "The learned potential PET-MAD relaxed 112 starts, which were made by docking it at random sites. It then tried 64 changes to the lowest. Another learned potential relaxed 144 more starts. DFT relaxed 5 of the proposed structures.", "known_errors": ["Against 9 binding energies of H, O and small molecules on Ru, Rh and Ir, derived from measurements, the mean absolute error was 0.33 eV (29% of the mean size) in rev-vdW-DF2, 0.49 (43%) in r²SCAN+rVV10, 0.33 (29%) in optB88-vdW and 0.29 (25%) in RPBE. In rev-vdW-DF2, all of them were too strong. RPBE's error is mostly that of NH₃ and two alkanes, which it binds too weakly or not at all. In rev-vdW-DF2, 7 differences between them of over 0.2 eV (0.61 on average) were 25% off, and 100% had the right sign. So rev-vdW-DF2 missed our pass mark (0.2 eV and 25%, with differences under 50% off and 85% right in sign). Trends between faces are barely tested. No measured case had a halogen, a precursor or a large ligand, or was on Mo or a compound.", "In all 26 whole reactions that were checked against tabulated enthalpies (of metal halides, carbonyls and RuO₄), all four methods put the way from the gaseous precursor to the film too far uphill, by a mean 1.6 to 1.9 eV a molecule (47% to 57% of the mean size). Their spread doesn't show this error, and how it's shared among the steps is unknown.", "A random 75 early fragments were searched again, about three times as hard and from another seed. In rev-vdW-DF2 that found a state over 0.1 eV lower (3% of a mean formation energy) in 6 of them, by at most 0.8 eV. The larger ones among them had had about 50 to 65 starts on PET-MAD, where later ones have 112."], "first_starts_that_became_something_else_on_PET-MAD": {"ZnF* + C2H5*": 24}, "adsorption_energy_eV": {"reaction": "Zn(C2H5)F(g) → Zn(C2H5)F*", "rev-vdW-DF2": -1.15, "r²SCAN+rVV10": -1.59, "optB88-vdW": -1.23, "RPBE": -0.19, "range": "1.40 eV, 135% of their mean size (0.44 eV without RPBE)", "signs": "agree"}, "formation_energy_eV": {"reaction": "Zn(solid) + 2 CH4(g) + HF(g) → Zn(C2H5)F* + 2 H2(g)", "rev-vdW-DF2": 0.61, "r²SCAN+rVV10": 0.51, "optB88-vdW": 0.46, "RPBE": 1.47, "range": "1.01 eV, 132% of their mean size (0.15 eV without RPBE)", "signs": "agree"}, "desorption": {"about": "Whole, by detailed balance with an ideal gas, assuming that every collision sticks with no barrier, on 15 sites a nm². It may react sooner. The adsorbate's atoms vibrate harmonically on a rigid slab, with imaginary modes and those under 50 cm⁻¹ raised to that, which understates the entropy of what is loosely bound.", "°C": [200, 300, 400], "rev-vdW-DF2_zero_point_change_on_adsorbing_eV": -0.02, "free_energy_of_adsorption_at_10_Pa_eV": {"rev-vdW-DF2": [0.05, 0.29, 0.53], "r²SCAN+rVV10": [-0.39, -0.15, 0.09], "optB88-vdW": [-0.03, 0.21, 0.45]}, "log10_rate_constant_per_s": {"rev-vdW-DF2": [4.4, 6.4, 7.7], "r²SCAN+rVV10": [-0.3, 2.5, 4.5], "optB88-vdW": [3.6, 5.7, 7.2], "range": [4.7, 3.9, 3.2]}, "unbound_at_this_structure_or_too_weakly_bound_for_a_rate_in": ["RPBE"]}, "in_rev-vdW-DF2": {"bonded": "Zn to 2 Pt; F to 1 Pt", "bonds_to_the_slab_Å": {"Zn1–Pt(s)": [2.66, 2.66], "F9–Pt(s)": [2.17]}, "own_bonds_Å": {"Zn1–C2": 1.98, "C2–H3": 1.1, "C2–H4": 1.1, "C2–C5": 1.52, "C5–H6": 1.11, "C5–H7": 1.1, "C5–H8": 1.1, "Zn1–F9": 1.96}, "bader_charge_e": 0.01, "bader_charges_e": {"Zn1": 0.83, "C2": -0.23, "H3": 0.01, "H4": 0.01, "C5": 0.03, "H6": -0.01, "H7": -0.0, "H8": 0.01, "F9": -0.65}, "work_function_eV": {"clean": 5.95, "with_it": 5.68}, "d_band_centre_of_the_bonded_atoms_when_clean_eV": -2.18, "largest_move_of_a_slab_atom_Å": 0.07, "wavenumbers_cm-1": "37 50 59 68 75 106 115 216 229 276 355 475 609 883 917 1000 1085 1200 1348 1400 1412 1426 2862 2928 2948 2980 3006", "poses_and_their_eV_above_it_on_the_structures_mesh": [["Zn to 2 Pt; F to 1 Pt", 0.0], ["Zn to 2 Pt; F to 1 Pt", 0.02]], "structure_Å": "Zn1 0.00 0.00 2.25; C2 0.72 -1.07 3.76; H3 0.86 -0.33 4.56; H4 -0.11 -1.73 4.03; C5 2.00 -1.83 3.44; H6 1.85 -2.54 2.60; H7 2.83 -1.17 3.17; H8 2.32 -2.44 4.31; F9 -1.17 1.57 2.20; Pt(s) -0.91 -1.15 0.03; Pt(s) 1.35 0.54 0.02; Pt(s) -1.27 1.70 0.04"}, "run_times": ["a search for a fragment's poses with the learned potential PET-MAD (85 atoms): 657 s on 16 vCPUs (AMD EPYC).", "relaxations with a learned potential, and not DFT (85 atoms): 15 s on one shared H100.", "rev-vdW-DF2 relaxation of a slab, 6 runs (76 to 85 atoms): 85 to 588 s each on 16 vCPUs (AMD EPYC, Intel Xeon).", "rev-vdW-DF2 single point on a slab, with a search for lower electronic states, 3 runs (76 to 85 atoms): 26 to 1,324 s each on 16 vCPUs (AMD EPYC, Intel Xeon).", "r²SCAN+rVV10 single point on a slab, with a search for lower electronic states, 2 runs (76 to 85 atoms): 201 to 225 s each on 16 vCPUs (AMD EPYC).", "optB88-vdW single point on a slab, with a search for lower electronic states, 2 runs (76 to 85 atoms): 106 to 326 s each on 16 vCPUs (AMD EPYC, Intel Xeon).", "RPBE single point on a slab, with a search for lower electronic states, 2 runs (76 to 85 atoms): 77 to 88 s each on 16 vCPUs (AMD EPYC, Intel Xeon).", "rev-vdW-DF2 force constants of an adsorbate by finite differences in the DFT code, 2 runs (85 atoms): 532 to 608 s each on 16 vCPUs (AMD EPYC)."]}